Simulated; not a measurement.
{"material": "P4/mmm BaNb₇O₉(001) on P4₂/mnm IrO₂(110)", "family": "joints between two conductors", "design": {"substrate": "IrO2", "film": "BaNb7O9", "fit": 1}, "method": "One abrupt interface between two stoichiometric slabs in vacuum, at 0 K, with the film strained to the substrate. Indices are on the axes of each space group's standard setting. Each crystal was relaxed beforehand in r²SCAN+rVV10 in VASP. The learned potential PET-MAD ranked its faces and endings, and with D3 chose the arrangement, and but for magnetic metals and some other magnets set the film's thinning and inner displacements and each slab's far face, which DFT holds as they are. r²SCAN+rVV10 in our DFT code (PAW, 480 eV, dipole correction) relaxed up to 6 Å on each side of the interface, and the same atoms of each slab alone, for up to three pairs of endings. The values are those of the pair with the highest work of separation less the cost of its two cuts, which is the potential's less what the bare slabs gain in DFT.", "check_against_measurements": {"summary": "The works were compared with published values for 30 pairs. The 6 pairs of solid elements, whose values rest on estimated surface energies, were 0.27 J/m² off (root mean square), but the 24 of a metal on a carbide, nitride or boride, mostly measured as liquid drops and then raised by 28% (the median by which the solid metals' calculated surface energies exceed their liquids' measured surface tensions), were 1.3 J/m² too high on average, and their differences hardly beat predicting none (1.15 against 1.26 J/m²). The work functions of 41 faces, nearly all of elements, were 0.31 eV off, and 0.11 eV too low on average. Works between other compounds, and the distance, are unchecked. About a fifth of the library was added after this comparison: most of its magnets, ordered alloys and semimetals, every crystal of over 24 atoms, and those with Pr, Nd or a noble gas.", "properties": {"work of separation": {"bar": "missed, with an error in a change of 1.18 J/m², against a bar of 0.45 and 1.44 for predicting no change", "least_change_taken_as_resolved": "1.45 J/m²"}, "contact potential": {"bar": "missed, with an error in a change of 0.41 eV, against a bar of 0.30 and 0.82 for predicting no change", "least_change_taken_as_resolved": "0.45 eV"}}}, "warnings": ["Nothing tests how far the two crystals would react in time, or whether this interface could be grown. Other faces, endings or oxygen contents can give very different values."], "substrate": {"formula": "IrO2", "space_group": "P4_2/mnm", "lattice_lengths_A": [4.47, 4.47, 3.159], "face": "(110)", "cells_in_the_ending": 1, "outer_planes_before_relaxing": "O, Ir₂O₂ at 1.2 Å, O at 2.4 Å", "on_the_relaxed_bare_face": "each element's outermost atom lies at a depth of 0.0 Å for O and 1.2 Å for Ir", "bare_work_function_eV": 6.03}, "film": {"formula": "BaNb7O9", "space_group": "P4/mmm", "lattice_lengths_A": [4.191, 4.191, 12.408], "face": "(001)", "cells_in_the_ending": 1, "outer_planes_before_relaxing": "NbO₂, Nb₂O at 2.1 Å", "on_the_relaxed_bare_face": "each element's outermost atom lies at a depth of 0.0 Å for O, 0.1 Å for Nb and 10.6 Å for Ba", "note": "The lattice lengths are the unstrained crystal's, and the bare levels the strained film's.", "bare_work_function_eV": 2.81}, "fit": "5 cells of BaNb₇O₉(001) on 4 of IrO₂(110), with [2-10] along [1-12], in 79.9 Å² and 181 atoms; the film is strained by −4.6% and −4.7% in the plane and +2.9% along its normal", "values": {"work_of_separation_J_per_m2": 2.52, "shortest_distance_across_A": 1.9, "contact_potential_eV": -3.23}, "standard_errors": {}, "definitions": {"work_of_separation_J_per_m2": "The energy to part the interface into two relaxed slabs, with the film still strained.", "shortest_distance_across_A": "The shortest distance between an atom of the substrate and one of the film.", "contact_potential_eV": "The film's work function less the substrate's, on the bare faces that join."}, "search": ["the learned potential PET-MAD, with D3's dispersion, relaxed 32 placings of 2 pairs of endings, and has a work of separation of 2.34 J/m² for this one", "IrO₂ ends, before relaxing and in one cell of its face, in O, Ir₂O₂ at 1.2 Å, O at 2.4 Å", "BaNb₇O₉ ends, before relaxing and in one cell of its face, in NbO₂, Nb₂O at 2.1 Å"], "other_endings": ["in the same DFT with BaNb₇O₉ ending in BaO, NbO₂ at 2.0 Å, which ranks 0.52 J/m² behind: contact potential −4.41 eV and work of separation 2.03 J/m², with a bare work function of 1.62 eV for BaNb₇O₉ and Ba–O nearest across (its joined cell's furthest atom, of Ba, moved 0.69 Å)"], "bonding": "shortest distance across 1.90 Å (Nb–O, the film's atom first); contacts within 1.17 times their covalent radii and 0.7 Å of both atoms' shortest: Nb–O 10.0 per nm² at 1.90–2.27 Å, Nb–Ir 5.0 per nm² at 2.63–2.73 Å", "structure": {"cell_A": [[6.318, 6.322, 0.0], [-6.318, 6.322, 0.0], [0.0, 0.0, 38.4]], "symbols": "O Ir Ir O O O O Ir Ir O O O O Ir Ir O O O O Ir Ir O O O O Ir Ir O O O O Ir Ir O O O O Ir Ir O O O O Ir Ir O O O O Ir Ir O O O O Ir Ir O O O O Ir Ir O O O O Ir Ir O O O O Ir Ir O O O O Ir Ir O O O O Ir Ir O O O O Ir Ir O O O Ba O O O Nb Nb Nb O Nb O O O Nb Nb Nb O O Ba O O O Nb Nb Nb O Nb O O O Nb Nb Nb O O Ba O O O Nb Nb Nb O Nb O O O Nb Nb Nb O O Ba O O O Nb Nb Nb O Nb O O O Nb Nb Nb O O Ba O O O Nb Nb Nb O Nb O O O Nb Nb Nb O O", "substrate_atoms": 96, "positions_from_the_learned_potential_A": [[-3.16, 6.34, 6.97], [3.16, 3.18, 8.2], [-1.58, 6.34, 8.12], [-1.58, 8.3, 8.08], [-1.58, 10.7, 8.08], [-3.16, 6.33, 9.37], [-3.16, 9.46, 10.12], [-3.16, 6.32, 11.31], [-1.58, 9.48, 11.32], [4.74, 5.11, 11.31], [-1.58, 7.53, 11.32], [-3.16, 9.48, 12.54], [-3.16, 6.32, 13.28], [-3.16, 9.47, 14.51], [-1.58, 6.32, 14.5], [-1.57, 8.27, 14.51], [-1.58, 10.69, 14.51], [-3.14, 6.28, 15.67], [-3.16, 9.41, 16.47], [-3.14, 6.32, 17.89], [-1.58, 9.47, 17.72], [4.65, 5.11, 18.07], [-1.5, 7.51, 18.1], [-3.13, 9.23, 18.94], [-0.0, 0.02, 6.97], [-0.0, 3.18, 8.2], [-4.74, 6.34, 8.12], [1.58, 1.98, 8.08], [1.58, 4.38, 8.08], [-0.0, 0.01, 9.37], [-0.0, 3.14, 10.12], [0.0, 12.64, 11.31], [1.58, 3.16, 11.32], [1.58, 5.11, 11.31], [-4.74, 7.53, 11.32], [-0.0, 3.16, 12.54], [0.0, 0.0, 13.28], [0.0, 3.16, 14.51], [-4.74, 6.32, 14.51], [1.58, 1.95, 14.5], [1.58, 4.37, 14.51], [-0.02, 0.04, 15.67], [0.01, 3.14, 16.47], [6.29, 6.31, 17.89], [1.6, 3.03, 17.69], [1.61, 5.01, 17.92], [-4.75, 7.46, 17.79], [0.02, 3.0, 18.89], [-0.0, 6.34, 6.97], [-0.0, 9.5, 8.2], [1.58, 6.34, 8.12], [1.58, 8.3, 8.08], [1.58, 10.7, 8.08], [-0.0, 6.33, 9.37], [-0.0, 9.46, 10.12], [0.0, 6.32, 11.31], [1.58, 9.48, 11.32], [-4.74, 5.11, 11.31], [1.58, 7.53, 11.32], [-0.0, 9.48, 12.54], [-0.0, 6.32, 13.28], [-0.0, 9.48, 14.51], [1.58, 6.32, 14.5], [1.58, 8.27, 14.51], [1.58, 10.69, 14.5], [0.02, 6.32, 15.71], [-0.01, 9.54, 16.47], [0.04, 6.26, 17.87], [1.55, 9.6, 17.69], [-4.73, 5.17, 17.78], [1.54, 7.61, 17.93], [-0.03, 9.72, 18.94], [3.16, 6.34, 6.97], [-3.16, 3.18, 8.2], [4.74, 6.34, 8.12], [-1.58, 1.98, 8.08], [-1.58, 4.38, 8.08], [3.16, 6.33, 9.37], [3.16, 9.46, 10.12], [3.16, 6.32, 11.31], [-1.58, 3.16, 11.32], [-1.58, 5.11, 11.31], [4.74, 7.53, 11.32], [3.16, 9.48, 12.54], [3.16, 6.32, 13.28], [3.16, 9.48, 14.51], [4.74, 6.32, 14.5], [-1.58, 1.95, 14.5], [-1.58, 4.37, 14.5], [3.14, 6.31, 15.71], [3.15, 9.49, 16.47], [3.12, 6.36, 17.86], [-1.58, 3.16, 17.69], [-1.56, 5.09, 17.89], [4.71, 7.53, 17.88], [-3.18, 3.3, 18.89], [-4.74, 6.32, 31.39], [-3.48, 3.79, 31.43], [-2.85, 5.69, 29.38], [0.94, 10.74, 29.38], [-3.48, 3.79, 29.31], [-2.85, 5.68, 27.24], [0.94, 10.74, 27.24], [-4.74, 6.32, 27.15], [-3.49, 3.78, 24.96], [-2.85, 5.68, 25.1], [0.93, 10.74, 25.1], [-4.75, 6.32, 23.01], [-2.86, 5.67, 22.89], [0.97, 10.72, 22.93], [-3.49, 3.73, 20.79], [-2.86, 5.71, 20.89], [0.94, 10.84, 20.9], [-0.95, 5.06, 31.39], [0.31, 2.52, 31.43], [0.94, 4.42, 29.38], [-1.59, 3.16, 29.38], [0.31, 2.53, 29.31], [0.94, 4.42, 27.24], [-1.58, 3.16, 27.24], [-0.95, 5.05, 27.15], [0.32, 2.53, 24.96], [0.93, 4.42, 25.07], [-1.59, 3.15, 25.1], [-0.95, 5.06, 22.95], [0.97, 4.48, 22.84], [-1.59, 3.15, 22.92], [0.31, 2.59, 20.8], [1.05, 4.56, 20.84], [-1.59, 3.16, 20.91], [0.31, 8.85, 31.39], [1.57, 6.32, 31.43], [2.2, 8.22, 29.38], [-0.32, 6.95, 29.38], [1.57, 6.32, 29.31], [2.2, 8.21, 27.24], [-0.32, 6.95, 27.24], [0.31, 8.85, 27.15], [1.57, 6.32, 24.99], [2.21, 8.21, 25.06], [-0.32, 6.94, 25.05], [0.3, 8.83, 22.97], [2.18, 8.15, 22.84], [-0.41, 6.97, 22.73], [1.58, 6.32, 19.85], [2.1, 8.08, 20.84], [-0.49, 7.02, 20.81], [4.1, 7.59, 31.39], [-0.96, 11.38, 31.43], [-0.33, 0.63, 29.38], [3.47, 5.69, 29.38], [-0.95, 11.38, 29.31], [-0.32, 0.63, 27.24], [3.47, 5.68, 27.24], [4.1, 7.58, 27.15], [-0.98, 11.37, 24.95], [-0.33, 0.63, 25.1], [3.46, 5.69, 25.05], [4.09, 7.57, 22.95], [-0.31, 0.64, 22.89], [3.56, 5.65, 22.73], [-0.78, 11.38, 20.06], [-0.32, 0.6, 20.89], [3.63, 5.61, 20.8], [2.84, 3.79, 31.39], [-2.22, 7.58, 31.43], [-1.59, 9.48, 29.38], [-4.11, 8.22, 29.38], [-2.22, 7.58, 29.31], [-1.59, 9.48, 27.24], [-4.11, 8.21, 27.24], [2.84, 3.79, 27.15], [-2.19, 7.58, 24.95], [-1.59, 9.48, 25.08], [-4.1, 8.21, 25.1], [2.84, 3.8, 22.97], [-1.59, 9.47, 22.8], [-4.14, 8.23, 22.93], [-2.39, 7.59, 20.09], [-1.59, 9.48, 20.91], [-4.12, 8.11, 20.91]], "relaxed_positions_A": [[-3.16, 6.34, 6.97], [3.16, 3.18, 8.2], [-1.58, 6.34, 8.12], [-1.58, 8.3, 8.08], [-1.58, 10.7, 8.08], [-3.16, 6.33, 9.37], [-3.16, 9.46, 10.12], [-3.16, 6.32, 11.31], [-1.58, 9.48, 11.32], [4.74, 5.11, 11.31], [-1.58, 7.53, 11.32], [-3.16, 9.48, 12.54], [-3.16, 6.32, 13.28], [-3.15, 9.48, 14.5], [-1.57, 6.33, 14.5], [-1.57, 8.28, 14.5], [-1.57, 10.69, 14.5], [-3.14, 6.28, 15.69], [-3.15, 9.42, 16.45], [-3.16, 6.32, 17.78], [-1.58, 9.49, 17.69], [4.7, 5.14, 18.0], [-1.54, 7.51, 18.0], [-3.13, 9.23, 18.93], [-0.0, 0.02, 6.97], [-0.0, 3.18, 8.2], [-4.74, 6.34, 8.12], [1.58, 1.98, 8.08], [1.58, 4.38, 8.08], [-0.0, 0.01, 9.37], [-0.0, 3.14, 10.12], [0.0, 12.64, 11.31], [1.58, 3.16, 11.32], [1.58, 5.11, 11.31], [-4.74, 7.53, 11.32], [0.0, 3.16, 12.54], [0.0, 0.0, 13.28], [0.01, 3.16, 14.48], [-4.74, 6.32, 14.5], [1.59, 1.95, 14.49], [1.58, 4.37, 14.5], [-0.02, 0.04, 15.69], [0.03, 3.2, 16.43], [6.31, 6.33, 17.78], [1.61, 3.09, 17.68], [1.63, 5.08, 18.01], [-4.75, 7.49, 17.78], [-0.05, 3.08, 18.8], [-0.0, 6.34, 6.97], [-0.0, 9.5, 8.2], [1.58, 6.34, 8.12], [1.58, 8.3, 8.08], [1.58, 10.7, 8.08], [-0.0, 6.33, 9.37], [-0.0, 9.46, 10.12], [0.0, 6.32, 11.31], [1.58, 9.48, 11.32], [-4.74, 5.11, 11.31], [1.58, 7.53, 11.32], [0.0, 9.48, 12.54], [0.0, 6.32, 13.28], [0.01, 9.49, 14.5], [1.58, 6.32, 14.5], [1.59, 8.27, 14.5], [1.59, 10.69, 14.49], [0.02, 6.41, 15.71], [-0.01, 9.55, 16.45], [0.0, 6.26, 17.8], [1.54, 9.56, 17.68], [-4.72, 5.16, 17.78], [1.53, 7.57, 18.01], [-0.03, 9.74, 18.93], [3.16, 6.34, 6.97], [-3.16, 3.18, 8.2], [4.74, 6.34, 8.12], [-1.58, 1.98, 8.08], [-1.58, 4.38, 8.08], [3.16, 6.33, 9.37], [3.16, 9.46, 10.12], [3.16, 6.32, 11.31], [-1.58, 3.16, 11.32], [-1.58, 5.11, 11.31], [4.74, 7.53, 11.32], [3.16, 9.48, 12.54], [3.16, 6.32, 13.28], [3.16, 9.48, 14.48], [4.73, 6.32, 14.5], [-1.58, 1.95, 14.5], [-1.57, 4.37, 14.49], [3.14, 6.24, 15.71], [3.12, 9.45, 16.43], [3.16, 6.4, 17.8], [-1.58, 3.16, 17.58], [-1.57, 5.1, 17.76], [4.73, 7.55, 17.76], [-3.11, 3.24, 18.8], [-4.74, 6.33, 31.32], [-3.48, 3.8, 31.36], [-2.85, 5.7, 29.31], [0.94, 10.76, 29.31], [-3.48, 3.8, 29.24], [-2.85, 5.7, 27.17], [0.95, 10.75, 27.17], [-4.74, 6.33, 27.08], [-3.48, 3.79, 24.9], [-2.84, 5.69, 25.02], [0.93, 10.75, 25.05], [-4.74, 6.33, 22.92], [-2.84, 5.72, 22.79], [0.96, 10.74, 22.91], [-3.51, 3.78, 20.58], [-2.86, 5.73, 20.78], [0.99, 10.86, 20.9], [-0.95, 5.07, 31.32], [0.31, 2.54, 31.36], [0.94, 4.43, 29.31], [-1.58, 3.17, 29.31], [0.31, 2.54, 29.24], [0.94, 4.43, 27.17], [-1.58, 3.17, 27.17], [-0.95, 5.07, 27.08], [0.32, 2.54, 24.9], [0.94, 4.44, 25.0], [-1.58, 3.17, 25.02], [-0.95, 5.08, 22.83], [0.97, 4.49, 22.75], [-1.58, 3.17, 22.83], [0.34, 2.55, 20.59], [1.0, 4.5, 20.76], [-1.58, 3.17, 20.84], [0.31, 8.86, 31.32], [1.57, 6.33, 31.36], [2.2, 8.23, 29.31], [-0.32, 6.96, 29.31], [1.57, 6.33, 29.24], [2.21, 8.22, 27.17], [-0.32, 6.96, 27.17], [0.31, 8.86, 27.08], [1.58, 6.33, 24.88], [2.21, 8.22, 25.0], [-0.31, 6.96, 24.99], [0.31, 8.85, 22.87], [2.18, 8.17, 22.75], [-0.36, 6.98, 22.59], [1.58, 6.33, 19.9], [2.15, 8.16, 20.76], [-0.4, 7.05, 20.65], [4.1, 7.6, 31.32], [-0.95, 11.39, 31.36], [-0.32, 0.64, 29.31], [3.47, 5.7, 29.31], [-0.95, 11.39, 29.24], [-0.32, 0.64, 27.17], [3.47, 5.7, 27.17], [4.1, 7.59, 27.08], [-0.98, 11.39, 24.89], [-0.33, 0.64, 25.02], [3.46, 5.7, 24.99], [4.1, 7.58, 22.83], [-0.33, 0.61, 22.79], [3.51, 5.68, 22.6], [-0.82, 11.35, 20.04], [-0.31, 0.6, 20.78], [3.55, 5.6, 20.65], [2.84, 3.81, 31.32], [-2.22, 7.59, 31.36], [-1.59, 9.49, 29.31], [-4.11, 8.23, 29.31], [-2.22, 7.6, 29.24], [-1.59, 9.49, 27.17], [-4.11, 8.22, 27.17], [2.84, 3.8, 27.08], [-2.18, 7.59, 24.89], [-1.58, 9.49, 25.03], [-4.1, 8.22, 25.05], [2.84, 3.81, 22.87], [-1.58, 9.49, 22.76], [-4.12, 8.24, 22.91], [-2.35, 7.63, 20.04], [-1.58, 9.49, 20.85], [-4.15, 8.12, 20.89]], "largest_force_eV_per_A": 0.111}, "run_times": ["structure search with the learned potential PET-MAD and D3 (181 atoms): 384 s on 16 vCPUs (Intel Xeon).", "r²SCAN+rVV10 relaxation of a slab in our DFT code, 3 runs (85 to 181 atoms): 250 to 3,361 s each on 16 vCPUs (AMD EPYC).", "r²SCAN+rVV10 single point of a slab in our DFT code, 3 runs (85 to 181 atoms): 236 to 1,914 s each on 16 vCPUs (AMD EPYC).", "r²SCAN+rVV10 relaxation of a slab in our DFT code, 2 runs (96 to 181 atoms): 72 to 378 s each on 16 vCPUs (AMD EPYC, Intel Xeon).", "r²SCAN+rVV10 single point of a slab in our DFT code, 2 runs (96 to 181 atoms): 90 to 383 s each on 16 vCPUs (AMD EPYC, Intel Xeon)."]}